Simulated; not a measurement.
{"formula": "YTiNi2", "space_group": "P4/mmm", "property": "relaxed structure and formation energy", "method": {"name": "r²SCAN", "program": "dft", "known_error": "On alloys and other crystals with few anions or none in our tests, it missed measured formation enthalpies by 0.05 eV per atom and volumes by 1.5% on average. Its competing phases and elements may have used any of our builds. Put on one zero, their energies agreed within 0.13 meV per atom in nine of ten, but about one magnetic run in fifty ended in another state."}, "notes": ["A learned potential took the relaxation's first steps, and DFT finished it. No distortion of lower symmetry was looked for, except any that an order of spins or orbitals brings, so the crystal may be unstable against one.", "The hull is built from a list of measured and predicted phases of these elements, in the same method. Most of those were relaxed by a learned potential and then loosely by DFT, which in a few left the potential's cell as it was.", "In our tests the cohesive energies of 22 transition metals missed by 0.4 eV per atom on average, and a compound carries its elements' errors in proportion.", "The states at the Fermi level are averaged over about 0.1 eV.", "The formation energy is relative to hcp Y (ferromagnetic in r²SCAN, unlike the real metal; the moments lower that metal by about 40 meV per Y atom), ω-Ti (lower in r²SCAN than its usual form) and ferromagnetic fcc Ni.", "Our list of phases has no other structure of this formula, so none was compared."], "values": {"formation_energy_eV_per_atom": -0.328, "energy_above_hull_meV_per_atom": 59, "cohesive_energy_eV_per_atom": 4.86, "band_gap_eV": 0.0, "states_at_fermi_level_per_eV_per_atom": 0.65, "unenhanced_sommerfeld_coefficient_mJ_per_K2_per_mol_of_atoms": 1.53, "density_g_per_cm3": 6.58, "volume_Å3_per_atom": 16.04, "magnetic_order": "none", "dimensions_of_bonding": 3, "is_polar": false, "nearest_neighbours_Å": {"Ti–Ni": 2.54, "Y–Ni": 3.0}, "neighbours": {"Y": "8 Ni at 3.00 Å, 4 Y at 3.09 Å and 2 Ti at 3.36 Å", "Ti": "8 Ni at 2.54 Å, 4 Ti at 3.09 Å and 2 Y at 3.36 Å", "Ni": "4 Ti at 2.54 Å, 5 Ni (1 at 2.59 and 4 at 3.09 Å) and 4 Y at 3.00 Å"}, "lowest_mixture_of_other_formulas": [{"formula": "TiNi", "space_group": "Cmcm", "share_of_atoms": 0.5, "formation_energy_eV_per_atom": -0.4, "structure_is_from": "the Materials Project"}, {"formula": "YNi", "space_group": "Pnma", "share_of_atoms": 0.5, "formation_energy_eV_per_atom": -0.374, "structure_is_from": "the Materials Project"}], "energy_above_that_mixture_meV_per_atom": 59}, "structure": {"cell": {"a": 3.092, "c": 6.711}, "sites": [["Y", "1a", 0, 0, 0], ["Ti", "1b", 0, 0, 0.5], ["Ni", "2h", 0.5, 0.5, 0.307]], "relaxed_in": "r²SCAN", "before_relaxation": {"source": "a calculated one from the Alexandria database", "space_group": "P4/mmm", "cell": {"a": 3.12, "c": 6.733}, "sites": [["Y", "1a", 0, 0, 0], ["Ti", "1b", 0, 0, 0.5], ["Ni", "2h", 0.5, 0.5, 0.3051]]}}, "notes_on_the_results": {"notes": ["No lower state came from starting with parallel or opposed spins."]}, "run_times": {"relaxation_and_ground_state": ["The learned potential PET-OMat, first guess at the structure, which DFT may not use (4 atoms): 8 s on 4 vCPUs (AMD EPYC).", "r²SCAN single point, 16 runs: from 6 s (4 atoms, 486 k-points, light settings) to 31 s (8 atoms, 256 k-points, spin-polarised, light settings) on 4 vCPUs (Intel Xeon), summing to 3.6 min.", "r²SCAN relaxation (4 atoms, 576 k-points, 5 steps): 11 s on 4 vCPUs (Intel Xeon).", "r²SCAN relaxation (4 atoms, 3,150 k-points, 5 steps): 11 s on 16 vCPUs (Intel Xeon).", "r²SCAN single point with band energies (4 atoms, 648 k-points, bands at 306 k-points): 13 s on 4 vCPUs (Intel Xeon).", "Together these used 19 vCPU-minutes."]}}